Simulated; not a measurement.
{"formula": "K3Na3MnBr8", "space_group": "R-3m", "property": "band gap", "method": {"name": "HSE06, without phonons or spin–orbit coupling", "program": "dft"}, "notes": ["Whether the gap is direct is judged in the zone of the magnetic cell, which is twice as large as the crystal's primitive cell and folds its bands.", "Excitations within a partly filled d shell can absorb light far below this gap.", "The remaining notes are on the crystal's structure and ground state.", "r²SCAN+U+rVV10 can choose the wrong magnetic order, or give one to a crystal that really has none."], "caution": "The crystal's structure or ground state is in some doubt; see the notes after the results.", "values": {"band_gap_eV": 4.79, "gap_type": "direct", "least_direct_gap_eV": 4.79, "sizes_of_the_largest_moments_within_atomic_spheres_μB": {"Mn": 4.6}}, "structure": {"cell": {"a": 8.502, "c": 22.311}, "sites": [["K", "9d", 0.5, 0, 0.5], ["Na", "9e", 0.5, 0, 0], ["Mn", "3a", 0, 0, 0], ["Br", "6c", 0, 0, 0.2594], ["Br", "18h", 0.1542, 0.8458, 0.0687]], "relaxed_in": "r²SCAN+U+rVV10 (U = 1.7 eV on Mn)", "starting_structure": "a calculated one from the Alexandria database"}, "ground_state": {"method": "r²SCAN+U+rVV10", "program": "dft", "energy_above_hull_meV_per_atom": 28, "band_gap_eV": 4.16, "magnetic_order": "antiferromagnetic", "kind_of_order_is_decided_in_this_method": false}, "notes_on_the_results": {"notes": ["The remaining notes are on the crystal's structure and ground state.", "The magnetic order is undecided, since the lowest states are too close to rank with confidence. The spins lie 8.5 Å or more apart and hardly couple, so they would be paramagnetic at all but the lowest temperatures.", "The gap depends on the order: in r²SCAN+U+rVV10 and on the same k-points, another state, with a net moment of 5.0 μB per formula unit, has a gap that is 0.16 eV narrower."], "on_the_method": {"known_error": "We have no test on such salts of divalent manganese, and in our tests on ten ionic halides without moments, to which it gave 4 to 6 eV, HSE06 was 1.1 to 2.6 eV narrower than the measured band gap."}}, "run_times": {"this_property": ["HSE06 single point with band energies (30 atoms, 8 k-points, bands at 5 k-points, spin-polarised): 40 s on 32 vCPUs (AMD EPYC)."]}}